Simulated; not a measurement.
{"film": "amorphous Ga–Zn oxide (Ga:Zn = 1:2)", "defect": "two H in an oxygen vacancy", "method": "Plane-wave PAW DFT in VASP 6.6.1, with the potentials In_d, Ga_d_GW, Zn, O and H, at 450 eV, in a periodic amorphous cell of about 72 metal atoms, made self-consistent at the one k-point (¼, ¼, ¼). Each run begins with a rough one in PBEsol, which in a charged cell gives a BRMIX warning, as it starts from neutral atoms. Every run is a single point at a structure that r²SCAN relaxed in our DFT code, in a cell that a learned potential had quenched. A defect's structure is a minimum from a search about one site. It needn't be the lowest there, nor its charge the stable one. The cell has one defect for about 100 O, and a uniform background cancels any charge. Its O are matched to the perfect film's by the least movement, which also names any vacant site, and a distance from the defect is from the nearest of that site and its H. r²SCAN and LAK are meta-GGAs, and HSE06 is a screened hybrid. A quadrupole coupling, as NMR sees it, is C_Q = eQV_zz/h, where V_zz is the largest principal value in size of the electric field gradient at the nucleus, with the atoms at rest and no spin. η is that tensor's asymmetry, from 0 to 1, and near 1 the sign of C_Q means little. Q is 2.85783 for ²H, −25.58 for ¹⁷O, 772 for ¹¹⁵In, 107 for ⁷¹Ga and 122 for ⁶⁷Zn, in mb (Pyykkö, Mol. Phys. 116, 1328, 2018), the last good to 8%. The cores are frozen, so their polarisation is left out. The atoms described are any H, any hydroxyl's O, the nearest metal to any H on metal and, where electrons are trapped, the nearby metal or pair of metals whose spheres gain most s electrons in r²SCAN. Beside an H, those must also match the metals that hold the electrons in our DFT code. If that leaves no O or no metal, the most changed one is added, which is that within 4 Å whose 1s level the defect moves most, up or down. In, Ga and Zn count as bonded to O within 2.65, 2.35 and 2.5 Å, and to H within 2.45, 2.2 and 2.25, and H to O within 1.3.", "film's_making": "The film is modelled by 7 cubic, periodic and stoichiometric cells of 156 atoms, with no surface and no hydrogen of their own. A learned potential cooled each from a melt, at 30 K/ps from 1,900 to 700 K, at no pressure. Most compositions were cooled more slowly, but those like this one then tend to crystallise. 1 more of this film's cells was dropped for beginning to crystallise. r²SCAN relaxed the cells to zero pressure, though a cube keeps a shear stress of about 1 GPa, and aged them: it put a vacancy (neutral, and +2) or a proton at each O, or a hydride beside each metal atom, relaxed, undid that and relaxed again, and kept any form that was over 0.04 eV lower with no O–O or metal–metal bond. A wider search can still find lower ones. A sputtered or ALD film isn't made so, and its structure may differ.", "known_errors": "Against PySCF's r²SCAN with all electrons in 11 small molecules, the gradients at In, Ga and Zn were on average 10 to 12% too small with the usual potentials, and 2 to 4% with semicore ones, which free the next s and p shells. With either they were about 4% too small at O, and 3% too large at H. In four cells of amorphous InGaZnO₄, semicore potentials raised In's by 10%, Ga's by 9% and Zn's by 4%. No value here is corrected for that. In five defects' cells with the usual potentials, a cutoff of 600 eV or four k-points moved an element's in r²SCAN by under 1% on average. No larger cell was tried, and no second code has repeated a film.", "lab_check": "Against seven measured couplings of Zn, Ga and O in crystalline oxides and hydroxides, r²SCAN's median miss was 20%, which misses our bar of 15%, LAK's 20% and HSE06's 18%. r²SCAN's were 20 to 26% too small at three Ga, 43% at the one Zn, and up to 17% too large at three O. With semicore potentials, which we tried afterwards, its median miss was 18%. We found none at In or H, or in a film.", "series": "Quadrupole couplings: pairs of H in oxygen vacancies in amorphous Ga–Zn oxide (Ga:Zn = 1:2)", "cell": {"name": "cell 4, site 104", "atoms_with_no_defect": "Ga24 Zn48 O84", "side_Å": 12.56, "film's_density_g/cm³": 5.14}, "charge": "+2", "hydrogen_is": "one H on metal and a hydroxyl", "metals_about_the_vacant_site_in_the_perfect_film": "Zn4", "atoms_within_4_Å_of_the_defect_or_described_below,_by_their_numbers_in_this_cell,_xyz_in_Å": "the vacant site: -0.24 0.46 -0.15; H 155: 0.00 0.00 0.00; H 156: -0.20 -1.11 -4.30; O 121: -0.07 -0.35 -4.91; Zn 41: 1.04 -0.06 -1.32; Zn 62: 0.71 0.40 1.48; O 141: -0.46 -2.80 -3.75; Zn 40: -2.10 0.75 0.84; Zn 49: -0.48 2.58 -1.16; Zn 64: 1.57 -2.67 -3.83; Ga 5: -1.64 -0.07 -5.99; O 118: -0.77 1.46 2.13; O 89: 0.40 1.53 -2.45; Ga 15: -1.95 -2.99 -4.87; Zn 28: 1.71 -0.16 -5.89; O 93: -2.14 2.41 -0.10; O 153: -2.71 -1.50 -5.65; O 78: 1.31 -1.84 -1.95; Zn 71: -0.12 1.83 -4.37; O 148: 2.73 -1.51 -4.84; O 108: 0.16 -2.96 0.48; O 122: 2.71 0.94 -1.07; Ga 12: -0.25 -2.86 -1.78; O 101: 1.44 -1.08 2.51; O 124: -2.79 -0.98 1.10; O 87: 2.11 1.66 1.78; O 112: -1.85 1.60 -5.27; Zn 34: -1.81 -2.74 0.77; Ga 0: 1.69 -2.59 1.47; O 145: -1.95 -2.53 -1.25; Zn 37: -1.05 3.34 1.56; O 134: 1.70 1.71 -5.45; O 149: -0.95 -0.12 4.87; O 73: -1.39 -3.78 6.12; O 99: 0.06 4.07 0.03; O 103: 1.53 -4.13 -5.65; Ga 18: 3.13 2.08 0.38; O 110: 1.94 -1.32 5.12; Zn 66: 2.34 1.90 -2.81", "nuclei": [{"nucleus": "²H of atom 155", "is": "an H on metal", "neighbours_(and_how_many_O_each_metal_has)": "Zn at 1.68 Å (3 O), Zn at 1.69 Å (3 O); nearest O at 2.70 and 2.91 Å", "C_Q_MHz": {"r²SCAN": 0.051, "LAK": 0.052, "HSE06": 0.052}, "η": {"r²SCAN": 0.71, "LAK": 0.7, "HSE06": 0.72}}, {"nucleus": "²H of atom 156", "is": "a hydroxyl's H", "neighbours_(and_how_many_O_each_metal_has)": "nearest O at 0.982 and 1.80 Å; its O has Ga at 1.92 Å (4 O), Zn at 2.03 Å (4 O), Zn at 2.25 Å (5 O)", "C_Q_MHz": {"r²SCAN": 0.236, "LAK": 0.235, "HSE06": 0.237}, "η": {"r²SCAN": 0.08, "LAK": 0.08, "HSE06": 0.08}}, {"nucleus": "¹⁷O of atom 121", "is": "a hydroxyl's O", "neighbours_(and_how_many_O_each_metal_has)": "Ga at 1.92 Å (4 O), Zn at 2.03 Å (4 O), Zn at 2.25 Å (5 O); H at 0.982 Å", "from_the_defect_Å": 0.98, "in_the_perfect_film": "Ga at 1.84 Å (4 O), Zn at 2.00 Å (4 O), Zn at 2.00 Å (4 O), Zn at 2.34 Å (5 O)", "moved_from_there_Å": 0.21, "in_the_perfect_film_in_r²SCAN": {"C_Q_MHz": -2.72, "η": 0.68}, "C_Q_MHz": {"r²SCAN": -5.56, "LAK": -5.74, "HSE06": -5.65}, "η": {"r²SCAN": 0.6, "LAK": 0.52, "HSE06": 0.62}}, {"nucleus": "⁶⁷Zn of atom 41", "is": "the nearest metal to an H on metal", "neighbours": "O at 1.90, 1.96 and 2.05 Å; H at 1.68 Å; nearest metal Zn at 2.79 Å", "from_the_defect_Å": 1.68, "in_the_perfect_film": "O at 1.89, 1.92, 2.02 and 2.03 Å; nearest metal Zn at 2.74 Å", "moved_from_there_Å": 0.23, "in_the_perfect_film_in_r²SCAN": {"C_Q_MHz": -22.1, "η": 0.68}, "C_Q_MHz": {"r²SCAN": -16.8, "LAK": -16.9, "HSE06": -17.3}, "η": {"r²SCAN": 0.95, "LAK": 0.99, "HSE06": 0.96}}], "other_atoms_within_4_Å": {"columns": "the atom (and its neighbours), its distance from the defect in Å, C_Q in MHz in the perfect film in r²SCAN, the same here in r²SCAN, LAK and HSE06, and η here in r²SCAN", "rows": ["Zn 62 (3 O and 1 H, was 4 O) 1.69 28.2 16.8 16.9 17.0 0.44", "O 141 (Ga2Zn, was Ga2Zn2) 1.80 -3.64 -4.56 -4.30 -4.73 0.60", "Zn 40 (3 O) 2.13 48.4 46.2 46.8 47.1 0.56", "Zn 49 (3 O, was 4 O) 2.36 30.4 46.3 47.0 47.1 0.60", "Zn 64 (5 O, was 4 O) 2.41 -22.8 -15.2 -15.6 -15.9 0.42", "Ga 5 (4 O) 2.45 -7.8 23.6 23.9 24.5 0.40", "O 118 (Zn4) 2.56 -1.63 2.01 1.92 2.06 0.92", "O 89 (Zn4) 2.61 -2.50 -3.08 -2.97 -3.13 0.79", "Ga 15 (4 O) 2.63 18.2 13.1 13.1 13.6 0.58", "Zn 28 (4 O) 2.65 -22.4 -22.7 -22.9 -23.9 0.59", "O 93 (Zn4) 2.73 2.15 3.62 3.36 3.69 0.27", "O 153 (Ga2Zn) 2.88 5.39 5.49 5.08 5.68 0.33", "O 78 (GaZn3) 2.89 -2.46 3.69 3.48 3.83 0.33", "Zn 71 (5 O) 2.94 11.5 13.1 13.4 13.3 0.46", "O 148 (Zn4) 3.00 -2.73 -2.76 -2.63 -2.83 0.41", "O 108 (Ga2Zn2) 3.01 -3.59 -3.73 -3.56 -3.85 0.49", "O 122 (Ga2Zn2) 3.06 2.50 2.01 1.86 2.11 0.88", "Ga 12 (5 O) 3.07 22.0 20.9 21.2 21.6 0.96", "O 101 (GaZn3) 3.09 -2.11 2.11 2.04 2.17 0.41", "O 124 (Zn4) 3.16 1.96 2.21 2.05 2.29 0.94", "O 87 (GaZn2, was GaZn3) 3.22 -3.36 4.67 4.33 4.85 0.31", "O 112 (Ga2Zn) 3.32 4.37 4.58 4.13 4.82 0.57", "Zn 34 (4 O) 3.38 16.1 15.5 16.0 16.1 0.96", "Ga 0 (4 O) 3.42 -12.1 -11.5 -11.5 -12.1 0.95", "O 145 (Ga2Zn) 3.43 -4.47 4.64 4.23 4.82 0.88", "Zn 37 (4 O) 3.45 24.3 32.2 32.9 32.5 0.43", "O 134 (GaZn2) 3.58 3.21 3.89 3.67 4.04 0.78", "O 149 (GaZn2) 3.61 4.33 4.60 4.28 4.82 0.60", "O 73 (Ga3) 3.63 5.80 5.88 5.44 6.13 0.22", "O 99 (Zn4) 3.63 2.67 2.12 2.02 2.15 0.54", "O 103 (GaZn3, was GaZn2) 3.74 4.81 3.69 3.46 3.82 0.88", "Ga 18 (4 O) 3.78 19.1 22.0 22.0 23.0 0.38", "O 110 (Zn4) 3.81 -1.51 -1.24 -1.25 -1.26 0.70", "Zn 66 (4 O) 3.97 37.1 35.1 35.8 35.3 0.30"]}, "run_times": ["r²SCAN ground state, with core levels and field gradients, in VASP, 2 runs (156 to 157 atoms): 457 to 521 s each on 16 vCPUs (Intel Xeon).", "LAK ground state, with core levels and field gradients, in VASP (157 atoms): 701 s on 16 vCPUs (Intel Xeon).", "HSE06 ground state, with core levels and field gradients, in VASP (157 atoms): 4,795 s on 16 vCPUs (Intel Xeon)."]}